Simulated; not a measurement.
{"material": "amorphous Ge₃₂As₁₄Se₅₄", "family": "infrared chalcogenide glasses", "design": {"base": "Se", "second": "As", "second_percent": 14, "third": "Ge", "third_percent": 32, "fourth": null, "fourth_percent": 0}, "nominal_atomic_percent": {"As": 14.0, "Ge": 32.0, "Se": 54.0}, "method": "One cell of this glass, which learned potentials quenched from the melt and DFT then relaxed. One cell's values scatter about the glass's. The melts were cooled under a load, which was chosen to bring six trial glasses near their measured densities. So fast a quench leaves more disorder than a real glass has, and the composition may really crystallise or unmix. VASP then calculated the cells in r²SCAN+rVV10 at one k-point, without spin. A cell counts as relaxed if no force is over 0.15 eV/Å. A learned potential proposes how the ions follow a strain or a field, and directions in which it slides are pinned. That can leave one cell's modulus a fifth too high. The moduli are Voigt's averages, an upper bound. Neighbours are counted within 0.4 Å of the sum of their covalent radii but not across four-membered rings, and their means are over the atoms. The mean bond length averages each kind of bond's median. The formation energy is from the elements' crystals and molecules, whose runs had their own cutoff and k-meshes, with no correction. The electrons' responses are plain r²SCAN's. The spectrum is of independent electrons on a finer mesh, with the empty bands raised by HSE06's shift. Tauc's line is fitted where α is 100,000 to 400,000 per cm. The index is at 1550 nm, from that spectrum alone. The index leaves out the defects' absorption, below the Tauc gap or under 0.25 eV in r²SCAN. A nearly gapless cell's index can be a fifth from the others'.", "check_against_measurements": {"summary": "Against measurements on chalcogenide films and glasses, this method's mean error, and its root-mean-square error in a change, were: density 3% low and 4% (32 cases, and 1 with no value); Young's modulus 14% low and 20% (32 cases); index 7% high and 11% (18 cases); dielectric constant κ 4% high and 24% (8 cases, and 2 with no value); Tauc gap 22% low and 29% (27 cases). Over amorphous materials of all sorts, they were 1% high and 2% for 50 bond lengths, and 1% high and 13% for 53 coordination numbers. Between like materials the Tauc gap did no better than predicting no change. There were too few cases to judge dielectric constant κ. No formation energy or thermal conductivity was compared.", "properties": {"density": {"bar": "met", "least_change_taken_as_resolved": "10%"}, "Young's modulus": {"bar": "missed, with an error in a change of 20%, against a bar of 13% and 44% for predicting no change", "least_change_taken_as_resolved": "22%"}, "refractive index": {"bar": "missed, with an error in a change of 11%, against a bar of 3.5% and 22% for predicting no change", "least_change_taken_as_resolved": "13%"}, "mean bond length": {"bar": "missed, with an error in a change of 2.7% among films, against a bar of 2% and 22% for predicting no change", "least_change_taken_as_resolved": "4%"}, "mean coordination number": {"bar": "missed, with an error in a change of 13% (15% among films), against a bar of 10% and 69% for predicting no change", "least_change_taken_as_resolved": "17%"}}, "failed": {"Tauc gap, between like materials": "an error in a change of 29%, against a bar of 9% and 24% for predicting no change"}}, "atoms_in_the_cell": {"As": 14, "Ge": 32, "Se": 54}, "density_g_per_cm3": 4.45, "youngs_modulus_gpa": 21.352, "mean_coordination": 2.74, "mean_bond_length_angstrom": 2.429, "formation_energy_ev_per_atom": -0.128, "bulk_modulus_gpa": 16.242, "shear_modulus_gpa": 8.335, "failures": [], "structure_from_the_learned_potential": {"cubic_cell_side_angstrom": 14.212, "positions_angstrom": {"As": [[1.296, 6.828, 12.031], [9.985, 1.744, 10.687], [13.697, 3.729, 3.789], [3.123, 5.118, 9.514], [13.437, 11.382, 5.252], [8.794, 1.775, 12.896], [1.372, 14.172, 0.699], [12.967, 1.887, 5.305], [1.6, 7.178, 9.595], [6.995, 0.439, 11.862], [8.239, 0.325, 9.678], [6.609, 9.354, 4.894], [5.32, 7.253, 4.633], [10.632, 1.976, 6.086]], "Ge": [[10.401, 9.136, 5.477], [6.902, 8.875, 7.342], [1.304, 3.977, 6.375], [6.643, 0.662, 4.195], [6.371, 6.224, 2.48], [2.65, 14.119, 6.722], [9.942, 5.17, 6.202], [12.212, 0.504, 3.508], [8.935, 7.846, 8.572], [1.4, 10.397, 7.521], [13.851, 11.636, 10.026], [7.951, 4.516, 3.839], [8.518, 5.32, 0.036], [6.673, 12.66, 13.345], [6.069, 0.98, 7.234], [5.277, 2.441, 12.065], [2.663, 8.133, 1.922], [3.495, 5.365, 0.923], [11.181, 13.976, 11.44], [11.351, 12.614, 6.016], [10.13, 10.864, 2.235], [11.937, 13.901, 0.196], [3.565, 14.21, 13.734], [13.71, 12.825, 3.218], [7.593, 12.319, 1.503], [1.085, 9.723, 13.055], [4.57, 11.86, 7.961], [9.305, 6.857, 11.457], [5.148, 9.331, 10.149], [8.045, 9.43, 13.894], [1.817, 2.907, 12.884], [0.872, 4.124, 9.611]], "Se": [[3.311, 4.965, 7.138], [4.862, 4.249, 2.435], [13.829, 5.993, 8.87], [4.633, 7.478, 0.727], [11.522, 12.111, 10.025], [10.277, 9.226, 0.362], [9.95, 10.905, 6.961], [10.031, 13.048, 13.331], [7.61, 5.044, 6.262], [3.274, 8.489, 4.182], [5.064, 7.74, 8.213], [2.594, 1.009, 11.72], [1.812, 13.38, 2.928], [4.403, 14.163, 8.698], [1.549, 10.103, 1.189], [5.244, 1.506, 0.167], [12.308, 9.564, 4.095], [10.094, 8.833, 10.418], [1.352, 6.151, 1.562], [10.874, 7.326, 7.066], [13.807, 9.52, 9.063], [5.7, 13.201, 2.802], [6.742, 11.004, 8.568], [3.77, 12.059, 5.787], [7.539, 3.838, 12.401], [11.254, 0.182, 7.619], [0.664, 11.91, 12.199], [7.517, 13.721, 6.131], [7.356, 7.284, 12.914], [10.667, 5.69, 12.912], [4.95, 1.94, 5.382], [11.024, 3.724, 7.72], [10.413, 4.959, 3.917], [7.229, 2.332, 8.764], [7.699, 10.895, 12.053], [8.16, 2.12, 3.141], [4.348, 12.13, 12.981], [10.256, 13.473, 4.095], [3.001, 8.582, 12.215], [6.553, 10.05, 1.411], [1.318, 2.397, 0.926], [11.634, 1.608, 1.531], [0.539, 2.401, 8.021], [13.821, 5.409, 5.51], [0.674, 12.788, 8.056], [13.133, 0.524, 12.551], [12.686, 11.843, 1.249], [14.124, 3.768, 11.757], [1.738, 2.937, 4.3], [13.573, 8.193, 12.589], [8.338, 5.773, 9.583], [8.717, 8.606, 3.908], [3.15, 10.785, 9.493], [3.552, 4.582, 12.864]]}}, "structure_relaxed_by_dft": {"cubic_cell_side_angstrom": 14.178, "positions_angstrom": {"As": [[1.328, 6.812, 12.133], [9.9, 1.595, 10.695], [13.659, 3.75, 3.878], [3.132, 5.222, 9.579], [13.591, 11.389, 5.413], [8.554, 1.718, 12.814], [1.343, 14.176, 0.651], [13.01, 1.867, 5.401], [1.599, 7.265, 9.693], [6.836, 0.336, 11.656], [8.194, 0.244, 9.538], [6.556, 9.308, 4.955], [5.267, 7.172, 4.791], [10.64, 1.891, 6.136]], "Ge": [[10.334, 8.991, 5.37], [6.797, 9.05, 7.462], [1.365, 4.026, 6.435], [6.605, 0.793, 3.988], [6.345, 6.32, 2.55], [2.804, 13.856, 5.795], [9.925, 5.097, 6.239], [12.278, 0.483, 3.602], [8.836, 7.894, 8.586], [1.477, 10.254, 7.493], [13.859, 12.117, 10.02], [7.996, 4.406, 3.741], [8.398, 5.211, 0.018], [6.622, 12.62, 13.306], [6.034, 1.116, 7.022], [5.186, 2.408, 11.856], [2.566, 7.984, 2.132], [3.588, 5.345, 0.898], [10.979, 13.742, 11.51], [11.367, 12.488, 6.016], [10.379, 10.531, 2.282], [11.922, 13.812, 0.295], [3.509, 14.128, 13.603], [13.778, 12.78, 3.342], [7.544, 12.614, 1.538], [1.103, 9.732, 13.211], [4.548, 11.956, 7.822], [9.192, 6.779, 11.455], [4.887, 9.665, 10.301], [8.171, 9.443, 13.948], [1.878, 2.939, 12.849], [0.888, 4.21, 9.638]], "Se": [[3.331, 5.098, 7.177], [5.024, 4.208, 2.339], [13.81, 6.086, 8.893], [4.622, 7.543, 0.943], [11.357, 11.916, 10.143], [10.395, 8.959, 0.34], [9.812, 10.821, 6.783], [9.938, 12.958, 13.555], [7.611, 4.809, 6.217], [3.059, 8.044, 4.457], [4.899, 8.012, 8.375], [2.509, 1.003, 11.621], [1.881, 13.35, 2.882], [4.175, 0.118, 8.24], [1.486, 9.948, 1.425], [5.175, 1.51, 0.022], [12.055, 9.227, 3.808], [10.068, 8.736, 10.47], [1.373, 5.985, 1.489], [10.794, 7.289, 7.101], [13.745, 9.897, 8.971], [5.457, 13.402, 2.646], [6.689, 11.224, 8.635], [4.11, 11.677, 5.574], [7.374, 3.81, 12.261], [11.278, 0.057, 7.668], [0.75, 11.853, 12.434], [7.437, 13.777, 5.925], [7.317, 7.315, 12.975], [10.524, 5.468, 12.831], [5.115, 2.282, 5.177], [11.001, 3.653, 7.783], [10.471, 4.887, 3.969], [7.263, 2.296, 8.647], [7.762, 10.855, 12.064], [8.304, 2.016, 2.951], [4.293, 12.002, 12.987], [10.298, 13.415, 4.115], [3.054, 8.586, 12.329], [6.789, 10.179, 1.527], [1.446, 2.441, 0.935], [11.865, 1.601, 1.591], [0.664, 2.431, 8.112], [13.775, 5.414, 5.635], [0.744, 12.774, 6.984], [12.956, 0.477, 12.526], [12.749, 11.772, 1.376], [14.13, 3.861, 11.805], [1.786, 3.035, 4.329], [13.573, 8.216, 12.633], [8.149, 5.813, 9.547], [8.534, 8.208, 4.084], [2.981, 11.168, 9.425], [3.638, 4.633, 12.753]]}}, "run_times": ["melt and quench on a learned NEP in LAMMPS, and an anneal on PET-MAD-S 1.6, 6 runs (100 atoms): 696 to 1,117 s each on 4 vCPUs (AMD EPYC, Intel Xeon).", "r²SCAN+rVV10 relaxation in VASP, 6 runs (100 atoms): 762 to 1,647 s each on 16 vCPUs (AMD EPYC, Intel Xeon).", "r²SCAN response to a field in VASP, 3 runs (100 atoms): 1,469 to 1,966 s each on 16 vCPUs (AMD EPYC).", "r²SCAN+rVV10 force constants in VASP, 3 runs (100 atoms): 426 to 568 s each on 16 vCPUs (AMD EPYC, Intel Xeon).", "r²SCAN+rVV10 elastic constants in VASP, 6 runs (100 atoms): 888 to 1,367 s each on 16 vCPUs (AMD EPYC, Intel Xeon).", "HSE06 levels in VASP, 4 runs (100 atoms): 226 to 389 s each on 16 vCPUs (AMD EPYC, Intel Xeon).", "r²SCAN optical spectrum in VASP, 4 runs (100 atoms): 350 to 778 s each on 16 vCPUs (AMD EPYC, Intel Xeon).", "r²SCAN response to a field in VASP, with no result: 11,811 s on 16 vCPUs (AMD EPYC)."]}